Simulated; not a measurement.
{"formula": "PdCuGa4", "space_group": "I4/mcm", "property": "relaxed structure and formation energy", "method": {"name": "r²SCAN", "program": "dft", "known_error": "On alloys and other crystals with few anions or none in our tests, it missed measured formation enthalpies by 0.05 eV per atom and volumes by 1.5% on average. Its competing phases and elements may have used any of our builds. Put on one zero, their energies agreed within 0.13 meV per atom in nine of ten, but about one magnetic run in fifty ended in another state."}, "notes": ["A learned potential took the relaxation's first steps, and DFT finished it. No distortion of lower symmetry was looked for, except any that an order of spins or orbitals brings, so the crystal may be unstable against one.", "The hull is built from a list of measured and predicted phases of these elements, in the same method. Most of those were relaxed by a learned potential and then loosely by DFT, which in a few left the potential's cell as it was.", "In our tests the cohesive energies of 22 transition metals missed by 0.4 eV per atom on average, and a compound carries its elements' errors in proportion.", "The states at the Fermi level are averaged over about 0.1 eV.", "The formation energy is relative to fcc Pd (ferromagnetic in r²SCAN, unlike the real metal; the moments lower that metal by about 10 meV per Pd atom), fcc Cu and α-Ga.", "Our list of phases has no other structure of this formula, so none was compared."], "structure": {"cell": {"a": 6.081, "c": 10.29}, "sites": [["Pd", "4a", 0, 0, 0.25], ["Cu", "4c", 0, 0, 0], ["Ga", "16l", 0.153, 0.653, 0.1297]], "relaxed_in": "r²SCAN", "before_relaxation": {"source": "a calculated one from the Alexandria database", "space_group": "I4/mcm", "cell": {"a": 6.163, "c": 10.429}, "sites": [["Pd", "4a", 0, 0, 0.25], ["Cu", "4c", 0, 0, 0], ["Ga", "16l", 0.1534, 0.6534, 0.1295]]}}, "values": {"formation_energy_eV_per_atom": -0.214, "energy_above_hull_meV_per_atom": 66, "cohesive_energy_eV_per_atom": 3.44, "band_gap_eV": 0.0, "states_at_fermi_level_per_eV_per_atom": 0.36, "unenhanced_sommerfeld_coefficient_mJ_per_K2_per_mol_of_atoms": 0.85, "density_g_per_cm3": 7.84, "volume_Å3_per_atom": 15.85, "magnetic_order": "none", "dimensions_of_bonding": 3, "is_polar": false, "nearest_neighbours_Å": {"Pd–Cu": 2.57, "Pd–Ga": 2.62}, "neighbours": {"Pd": "2 Cu at 2.57 Å and 8 Ga at 2.62 Å", "Cu": "2 Pd at 2.57 Å and 8 Ga at 2.66 Å", "Ga": "2 Pd at 2.62 Å, 5 Ga at 2.63 to 3.10 Å and 2 Cu at 2.66 Å"}, "lowest_mixture_of_other_formulas": [{"formula": "PdCu3Ga8", "space_group": "Pm-3m", "share_of_atoms": 0.667, "formation_energy_eV_per_atom": -0.19, "structure_is_from": "Alexandria"}, {"formula": "Pd3Ga7", "space_group": "Im-3m", "share_of_atoms": 0.222, "formation_energy_eV_per_atom": -0.418, "structure_is_from": "the Materials Project"}, {"formula": "Pd2Ga3", "space_group": "P-3m1", "share_of_atoms": 0.111, "formation_energy_eV_per_atom": -0.538, "structure_is_by_analogy": true}], "energy_above_that_mixture_meV_per_atom": 66}, "notes_on_the_results": {"notes": ["The relaxed crystal is itself among the listed phases, one from Alexandria.", "No lower state came from starting with parallel spins."]}, "run_times": {"relaxation_and_ground_state": ["The learned potential PET-MAD, first guess at the structure, which DFT may not use (12 atoms): 14 s on 4 vCPUs (AMD EPYC).", "r²SCAN single point, 5 runs (12 atoms): from 12 s (200 k-points, light settings) to 23 s (8×8×8 k-mesh) on 4 vCPUs (AMD EPYC), summing to 88 s.", "r²SCAN relaxation, 2 runs (12 atoms): 11 s (200 k-points, 6 steps) and 14 s (8×8×8 k-mesh, 5 steps) on 16 vCPUs (AMD EPYC).", "r²SCAN single point with band energies (12 atoms, 245 k-points, bands at 114 k-points): 11 s on 16 vCPUs (AMD EPYC).", "Together these used 16 vCPU-minutes."]}}